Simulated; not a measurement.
{"formula": "La6Mg3Zn", "space_group": "P2_1/m", "property": "magnetic ground state among collinear orders", "method": {"name": "r²SCAN", "program": "dft", "known_error": "On metals with no moment on V to Ni or in an f shell in our tests, it told rightly whether a magnet has a net moment or is an antiferromagnet in 4 of 7, gave moments to 7 of 18 that have no magnetic order, and made weak magnets' moments several times too large. Its competing phases and elements may have used any of our builds. Put on one zero, their energies agreed within 0.13 meV per atom in nine of ten, but about one magnetic run in fifty ended in another state."}, "notes": ["The moments are spins alone, and a site's is that within a sphere whose radius is about 0.4 of its atom's shortest bond.", "A label such as La2 counts that element's sites, in the structure's order.", "The polarisation is averaged over about 0.1 eV."], "caution": "Some of these results are doubtful; see the notes after them.", "values": {"magnetic_order": "ferromagnetic", "kind_of_order_is_decided_in_this_method": false, "net_moment_μB_per_formula_unit": 0.39, "magnetisation_T": 0.015, "site_moments_μB": {"La2": 0.05, "La5": 0.05}, "spin_polarisation_at_fermi_level_percent": 1, "list_of_orders": [{"order": "parallel spins", "energy_meV_per_magnetic_atom": -1.3}, {"order": "no moments", "energy_meV_per_magnetic_atom": 0}]}, "structure": {"cell": {"a": 9.607, "b": 5.576, "c": 12.431, "beta": 109.67}, "sites": [["La", "2e", 0.0406, 0.25, 0.4157], ["La", "2e", 0.2621, 0.25, 0.0033], ["La", "2e", 0.3515, 0.25, 0.3486], ["La", "2e", 0.4205, 0.25, 0.6402], ["La", "2e", 0.6425, 0.25, 0.1889], ["La", "2e", 0.8301, 0.25, 0.83], ["Mg", "2e", 0.1041, 0.25, 0.7191], ["Mg", "2e", 0.7324, 0.25, 0.5205], ["Mg", "2e", 0.9656, 0.25, 0.1272], ["Zn", "2e", 0.5421, 0.25, 0.9156]], "relaxed_in": "r²SCAN", "starting_structure": "a calculated one from the Alexandria database"}, "ground_state": {"method": "r²SCAN", "program": "dft", "energy_above_hull_meV_per_atom": 34}, "notes_on_the_results": {"notes": ["By their coarse meshes of k-points, the list's energies can be several meV off.", "The magnetic order is undecided, since the lowest states are too close to rank with confidence. One of them has no moments, and the values are for another. DFT often gives a metal weak moments that the real one lacks, so this one's may not be real.", "This is the lowest state found from 11 collinear starts. The list's distances and energies, per magnetic atom, are from rougher runs with fewer k-points, on the structure relaxed from parallel spins. With the full k-points, and relaxed only where that promised a gain, the best other state lies 1.0 meV per magnetic atom higher. Most of the moment lies outside the spheres of the atoms that count as magnetic, so these energies aren't couplings between those atoms' spins. The atoms that count as magnetic here are 1/3 of the La."]}}